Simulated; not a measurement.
{"formula": "Ba6RhSe2I3", "space_group": "C2/m", "property": "relaxed structure and formation energy", "method": {"name": "r²SCAN+rVV10", "program": "dft"}, "notes": ["A learned potential took the relaxation's first steps, and DFT finished it. No distortion of lower symmetry was looked for, except any that an order of spins or orbitals brings, so the crystal may be unstable against one.", "In our tests the cohesive energies of 22 transition metals missed by 0.4 eV per atom on average, and a compound carries its elements' errors in proportion.", "The states at the Fermi level are averaged over about 0.1 eV.", "A label such as Ba1 counts that element's sites, in the structure's order.", "The formation energy is relative to bcc Ba, fcc Rh, trigonal Se and solid I₂.", "Our list of phases has no other structure of this formula, so none was compared."], "structure": {"cell": {"a": 8.221, "b": 14.057, "c": 8.657, "beta": 108.99}, "sites": [["Ba", "4i", 0.2563, 0, 0.7867], ["Ba", "8j", 0.2216, 0.1537, 0.202], ["Rh", "2a", 0, 0, 0], ["Se", "4g", 0, 0.3314, 0], ["I", "2d", 0, 0.5, 0.5], ["I", "4h", 0, 0.1749, 0.5]], "relaxed_in": "r²SCAN+rVV10", "before_relaxation": {"source": "a calculated one from the Alexandria database", "space_group": "C2/m", "cell": {"a": 8.312, "b": 14.35, "c": 8.815, "beta": 108.46}, "sites": [["Ba", "4i", 0.2494, 0, 0.7949], ["Ba", "8j", 0.2244, 0.1571, 0.2014], ["Rh", "2a", 0, 0, 0], ["Se", "4g", 0, 0.3334, 0], ["I", "2d", 0, 0.5, 0.5], ["I", "4h", 0, 0.1717, 0.5]]}}, "values": {"formation_energy_eV_per_atom": -1.668, "energy_above_hull_meV_per_atom": 7, "cohesive_energy_eV_per_atom": 4.08, "band_gap_eV": 0.0, "states_at_fermi_level_per_eV_per_atom": 0.46, "unenhanced_sommerfeld_coefficient_mJ_per_K2_per_mol_of_atoms": 1.09, "density_g_per_cm3": 5.14, "volume_Å3_per_atom": 39.42, "magnetic_order": "antiferromagnetic", "kind_of_order_is_decided_in_this_method": false, "net_moment_μB_per_formula_unit": 0.0, "formation_energy_with_spin_orbit_eV_per_atom": -1.66, "band_gap_with_spin_orbit_eV": 0.0, "states_at_fermi_level_with_spin_orbit_per_eV_per_atom": 0.46, "dimensions_of_bonding": 3, "is_polar": false, "nearest_neighbours_Å": {"Ba–Rh": 2.99, "Ba–Se": 3.25, "Ba–I": 3.57}, "neighbours": {"Ba1": "1 Rh at 3.22 Å, 2 Se at 3.26 Å and 3 I (2 at 3.64 and 1 at 3.66 Å)", "Ba2": "1 Rh at 2.99 Å, 2 Se at 3.25 and 3.31 Å and 3 I (1 at 3.57, 1 at 3.62 and 1 at 3.72 Å)", "Rh": "6 Ba (4 at 2.99 and 2 at 3.22 Å) [octahedron, angles 87 to 93°]", "Se": "6 Ba (2 at 3.25, 2 at 3.26 and 2 at 3.31 Å)", "I1": "6 Ba (4 at 3.57 and 2 at 3.66 Å)", "I2": "6 Ba (2 at 3.62, 2 at 3.64 and 2 at 3.72 Å)"}, "lowest_mixture_of_other_formulas": [{"formula": "Ba4RhSeI2", "space_group": "P2/m", "share_of_atoms": 0.667, "formation_energy_eV_per_atom": -1.503, "structure_is_from": "Alexandria"}, {"formula": "Ba2SeI", "space_group": "R-3m", "share_of_atoms": 0.333, "formation_energy_eV_per_atom": -2.019, "structure_is_from": "Alexandria"}], "energy_above_that_mixture_meV_per_atom": 7}, "notes_on_the_results": {"notes": ["The values with spin–orbit coupling rest on a further run, with no atom moved and the spins started along c. All the others leave it out. The coupling's change in the states at the Fermi level is only rough, above all near a band's edge, since its tetrahedra aren't corrected for the bands' curvature.", "The hull is built from a list of measured and predicted phases of these elements, in the same method. Most of those were relaxed by a learned potential and then loosely by DFT, which in a few left the potential's cell as it was. Unlike the crystal, the competing phases and elements weren't searched for opposed orders of spins that no one atom holds, which could lower some of them.", "Through its 2 Se and 3 I, each Ba shares edges with 8 Ba, and corners with 9 Ba (Ba–Se/I–Ba 75 to 180°). That count leaves out Rh.", "The magnetic order is undecided, since the lowest states are too close to rank with confidence. Each spin is spread over several atoms or lies between them. The spin density's absolute value adds up to 1.77 μB per formula unit, and the moments within atomic spheres, without their signs, to 0.47. The state that counts as parallel spins has a net moment of 1.79 μB per formula unit. DFT often gives a metal weak moments that the real one lacks, so this one's may not be real."], "on_the_method": {"known_error": "On compounds with a large volume per atom in our tests, it missed measured formation enthalpies by 0.06 eV per atom and volumes by 1.7% on average. Its competing phases and elements may have used any of our builds. Put on one zero, their energies agreed within 0.13 meV per atom in nine of ten, but about one magnetic run in fifty ended in another state."}}, "run_times": {"relaxation_and_ground_state": ["The learned potential PET-MAD, first guess at the structure, which DFT may not use (12 atoms): 11 s on 4 vCPUs (AMD EPYC).", "r²SCAN+rVV10 single point (12 atoms, 3×3×3 k-mesh, spin-polarised): 18 s on 4 vCPUs (AMD EPYC).", "r²SCAN+rVV10 single point, 10 runs (light settings): from 10 s (12 atoms, 100 k-points) to 79 s (12 atoms, 120 k-points, spin-polarised) on 16 vCPUs (Intel Xeon), summing to 5.5 min.", "r²SCAN+rVV10 relaxation, 4 runs (12 atoms): from 25 s (192 k-points, 2 steps) to 1.8 min (100 k-points, spin-polarised, 7 steps) on 16 vCPUs (Intel Xeon), summing to 3.5 min.", "r²SCAN+rVV10 single point, 22 runs (spin-polarised, light settings): from 35 s (12 atoms, 32 k-points) to 12 min (24 atoms, 18 k-points) on 4 vCPUs (Intel Xeon), summing to 65 min.", "r²SCAN+rVV10 single point, 8 runs (24 atoms, spin-polarised): from 58 s (96 k-points) to 9.9 min (256 k-points) on 16 vCPUs (Intel Xeon), summing to 25 min.", "r²SCAN+rVV10 relaxation (24 atoms, 96 k-points, spin-polarised, 3 steps): 1.8 min on 16 vCPUs (Intel Xeon).", "r²SCAN+rVV10 single point with band energies (24 atoms, 96 k-points, bands at 108 k-points, spin-polarised): 3.2 min on 16 vCPUs (Intel Xeon).", "r²SCAN+rVV10 single point with density of states (24 atoms, 18 k-points, 144-point k-mesh for the density of states, spin-polarised): 3.7 min on 16 vCPUs (Intel Xeon).", "r²SCAN+rVV10+SOC single point with density of states (24 atoms, 18 k-points, 144-point k-mesh for the density of states): 35 min on 16 vCPUs (Intel Xeon).", "Together these used 25 vCPU-hours."]}}